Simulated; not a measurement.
{"formula": "MgPdSn2", "space_group": "Cmcm", "property": "optical response and colour of a metal", "method": {"name": "r²SCAN", "program": "dft", "known_error": "In our tests on 21 metals, its reflectance near 633 nm missed the measured one by 4 percentage points in the median, but by 19 to 28 in copper, TiN and AuAl₂, and in an earlier test by 38 in VN."}, "notes": ["The spectrum is that of independent particles, without local fields or spin–orbit coupling. The free electrons' damping isn't calculated, but taken as 0.1 eV. The transitions between bands are smeared by 0.1 eV, and their lifetimes, which would smooth peaks and dips, are left out.", "A reflectance is a flat surface's at normal incidence, and the colour is that of its mirror reflection in daylight. They and ε are means over polarisations. The film is free-standing and has that mean ε, and the sunlight is AM1.5G. The sphere is far smaller than the wavelength, and a value for a range is a mean over photon energy.", "The lowest plasmon is taken as the first energy at which ε₁ rises through zero with an ε₂ under 2, or under 5 if that zero is sharp. The strongest peak of energy loss can lie far higher. Over 8 eV ε₁ often grazes zero, so the plasmon can be many eV wide, and another zero could have counted. Its energy hasn't been tested against measurement.", "The remaining notes are on the crystal's structure and ground state.", "r²SCAN puts grey tin, the reference for Sn, about 0.1 eV per atom too far below white tin, the metal (against the real difference in Mehl et al., arXiv:2010.07168). So a metal's formation energy can be about 0.1 eV too high for each Sn atom, as our fit to measured intermetallics also finds, with a wide scatter. That changes its energy above the hull only where elemental Sn is a competing phase."], "values": {"unscreened_plasma_energy_of_free_electrons_eV": 5.32, "least_unscreened_plasma_energy_over_polarisations_eV": 5.21, "polarisation_of_plasmon_and_onset": "none, as they are those of the mean ε", "lowest_plasmon_eV": 13.76, "interband_onset_eV": null, "reflectance_percent": {"450 nm": 64, "550 nm": 63, "633 nm": 63, "650 nm": 64}, "permittivity_at_633_nm": {"ε1": -8.6, "ε2": 24}, "interband_ε2": {"0.5 eV": 45, "0.75 eV": 63, "1 eV": 59, "1.25 eV": 39, "1.5 eV": 29, "2 eV": 23, "3 eV": 13, "5 eV": 6.3}, "plasmonic_quality_−ε1/ε2_at_633_nm": 0.36, "colour_CIELAB": {"L*": 83, "a*": 0, "b*": -1, "C*": 1}, "sunlight_absorbed_by_an_opaque_piece_percent": 33, "daylight_through_a_10_nm_film_percent": 19, "width_of_hyperbolic_range_eV": 0.0, "absorption_of_a_small_sphere_in_water_um2_per_um3": {"400 to 700 nm": 13, "700 to 1350 nm": 4.1}, "mean_interband_ε2_from_800_to_2500_nm": 49}, "structure": {"cell": {"a": 4.152, "b": 9.991, "c": 8.324}, "sites": [["Mg", "4c", 0, 0.0664, 0.25], ["Pd", "4c", 0, 0.7796, 0.25], ["Sn", "8f", 0, 0.3579, 0.0473]], "relaxed_in": "r²SCAN", "starting_structure": "a guess, made by putting other elements into another crystal's structure, and relaxing or resizing it with learned potentials"}, "ground_state": {"method": "r²SCAN", "program": "dft", "energy_above_hull_meV_per_atom": 92, "magnetic_order": "none"}, "notes_on_the_results": {"notes": ["The free electrons' plasma energy is 5.32 eV (5.2 along a, 5.2 along b and 5.5 along c). With the transitions between bands, the lowest plasmon lies at 13.76 eV, where the mean ε₁ rises through zero and ε₂, with the free electrons' part, is 0.62.", "Up to 8 eV, the mean ε₂ of the transitions between bands has a local peak of 62 at 0.8 eV. It is already over 1 at 0.3 eV, the lowest energy that is looked at, so no onset is given. A clear window, in which it stays under 1 just above the plasmon, is looked for only where the plasmon lies under 5 eV.", "At 633 nm, by axis, ε is 2.9 + 22i along a, −19 + 32i along b and −9.4 + 17i along c. Depending on the polarisation, it reflects 53% along a, 73% along b and 64% along c, a contrast of 20 points.", "The absorption of a small sphere of it in water has no strong, clear peak between 0.5 and 5 eV, but rises to 83 μm² per μm³ by 5 eV. The sphere's plasmon needs ε₁ near −3.5 and a small ε₂.", "From 1.72 eV to 2.22 eV, ε₁ is negative for one polarisation and positive for another, and that is the widest of several such stretches. But to count as hyperbolic it has to be larger in size than ε₂ in both, and no such range is 0.05 eV wide. Within that stretch it comes nearest at 1.96 eV, where ε is 2.9 + 22i along a, −19 + 32i along b and −9.3 + 17i along c."]}, "run_times": {"this_property": ["r²SCAN single point with independent-particle optics (8 atoms, 432 k-points, 216-point k-mesh for the optics, 118 bands, k·p interpolation between the k-points): 2.9 min on 4 vCPUs (Intel Xeon)."]}}